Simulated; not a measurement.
{"molecule": "SiOCl(OH)", "what": "The cross section and rate for the ionisation of chloro(hydroxo)oxosilicon by electrons, with its polarisability, in the gas", "formula": "HClO2Si", "ligands": {"OH": "hydroxo"}, "about": "Each species is calculated as one molecule in vacuum, in its lowest form found. Molecules are chosen to fill series, and some have never been made.", "series": ["The ions of SiO(OH)X, in the gas", "The ions of SiOClX, in the gas"], "method": {"structure": "The lowest form found of the neutral, a singlet, from starts that the learned potential OrbMol-v2 proposed. It was relaxed in ωB97X-D3(BJ), in PySCF.", "cross_section": "The binary-encounter-Bethe (BEB) model of Kim and Rudd (Phys. Rev. A 50, 3954), a formula with no fitted constant, on the binding and kinetic energies of Hartree–Fock orbitals from PySCF 2.15.1. Those are in def2-TZVP. The level with the largest share (97%) of the orbital that ωB97X-D3(BJ)'s ion lacks is moved to ωB97M-V's vertical ionisation energy, as is any that lies above that, and the others keep Hartree–Fock's energies, which are often too deep. The rates depend strongly on those levels, so they're rougher than the peak. It's the total over all the ions that a collision gives, but leaves out excitation followed by autoionisation. Orbitals of like energies are listed together. Atoms beyond Ne have that basis uncontracted, and SBKJC core potentials, after Huo and Kim (Chem. Phys. Lett. 319, 576). Ionisation from those cores is left out.", "on_G₀W₀'s_levels": "The same sum, on ωB97X-D3(BJ)'s orbitals in that basis, with their binding energies from PySCF's G₀W₀ (density-fitted, by analytic continuation), and with no level moved. Each estimates a band of the photoelectron spectrum, without spin–orbit coupling, though beyond about 20 eV a real band often breaks up into satellites. Levels that DFT puts deeper than 40 eV only keep DFT's energies, and are marked so. A level's make-up is Löwdin's, in the free atoms' orbitals.", "dipole_and_polarisability": "ωB97M-V without its VV10 term, in PySCF, with all electrons in x2c-TZVPPall and diffuse functions. The polarisability is the electronic part alone, from the dipole in small static fields."}, "checks_against_measurements": ["On 13 measured peak cross sections of main-group molecules (etchants, CO2 and halides of Si, Ga, Ge and Sn), BEB on Hartree–Fock's levels is off by a mean of 1.54 Å² (20.6%), and it misses the limits that were set beforehand (20% in values, 50% in their differences, and 85% of those with the right sign). Its mean signed error is -9.8%, and its largest is 3.71 Å². Its differences between related molecules are 38% off, and 10 of the 11 that are clearly not zero have the right sign. On those 13, BEB on G₀W₀'s levels is off by 22.7%, and misses the limits too. On 7 more (alcohols, oxides of nitrogen and C2H2), which are too few to judge, the two are off by 12.5% and 20.6%, or 16.1% and 19.5% with a rough value for SiMe4.", "The rates, and the cross sections away from the peak, aren't checked.", "On 240 measured photoelectron bands up to 20 eV, of 50 small closed-shell molecules with no metal (matched in order), G₀W₀ is off by a mean of 0.24 eV (1.6%) and at most 1.0 eV, which passes the limit of 3% that was set beforehand. On 58 measured first bands of closed shells, many with heavy atoms, G₀W₀ is off by a mean of 0.15 eV (1.3%) and at most 0.5 eV, which passes the limit of 3% that was set beforehand. Radicals' aren't checked.", "On 16 measured polarisabilities (of hydrides, halides, three metallocenes and OsO4), ωB97M-V is off by a mean of 0.31 Å³ (3.6%), which passes the limit of 6% that was set beforehand, as do its trends. It had no case like this one, so this counts as unchecked."], "vertical_ionisation_energy_eV": {"ωB97M-V": 11.11, "PBE0-D3(BJ)": 10.99, "r²SCAN-D4": 10.92, "B2GP-PLYP-D3(BJ)": 11.21, "CCSD(T)": 11.26}, "Hartree–Fock_orbitals_[binding_eV,kinetic_eV,electrons]": [[12.6, 51.6, 4, "moved to the ionisation energy"], [14.0, 32.6, 2], [14.2, 27.1, 2], [14.6, 50.2, 2], [16.3, 51.8, 2], [16.9, 34.7, 2], [17.7, 51.1, 2], [21.6, 45.3, 2], [31.1, 15.7, 2], [34.2, 71.4, 2], [38.4, 70.6, 2], [559.7, 794.5, 4]], "BEB_cross_section_Å²": {"12 eV": 0.134, "15 eV": 0.72, "20 eV": 2.43, "30 eV": 5.17, "50 eV": 7.68, "70 eV": 8.42, "100 eV": 8.42, "200 eV": 6.94, "500 eV": 4.19, "1000 eV": 2.57}, "its_peak": {"eV": 84, "Å²": 8.51}, "BEB_rate_coefficient_for_Maxwellian_electrons_m³_per_s": {"kT = 2 eV": {"value": 1.1e-16, "with_the_methods'_highest_and_lowest_ionisation_energies": [1e-16, 1.2e-16]}, "kT = 3 eV": {"value": 1.1e-15, "with_the_methods'_highest_and_lowest_ionisation_energies": [1.1e-15, 1.2e-15]}, "kT = 5 eV": {"value": 8.5e-15, "with_the_methods'_highest_and_lowest_ionisation_energies": [8.3e-15, 8.8e-15]}, "kT = 10 eV": {"value": 5.1e-14, "with_the_methods'_highest_and_lowest_ionisation_energies": [5e-14, 5.2e-14]}}, "on_G₀W₀'s_levels": {"G₀W₀_levels_[binding_eV,kinetic_eV,electrons,make-up]": [[11.4, 55.8, 2, "85% O 2p"], [11.7, 52.1, 2, "83% O 2p"], [12.9, 54.0, 2, "70% O 2p, 22% Cl 3p"], [13.5, 31.8, 4, "74% Cl 3p, 20% O 2p"], [14.9, 45.9, 2, "69% O 2p"], [15.7, 50.0, 2, "69% O 2p"], [16.3, 36.0, 2, "47% Cl 3p, 27% O 2p"], [20.2, 45.0, 2, "64% O 2p"], [26.7, 18.1, 2, "78% Cl 3s"], [28.9, 70.0, 2, "72% O 2s"], [33.2, 70.8, 2, "72% O 2s"], [523.2, 793.9, 4, "100% O 1s", "DFT's"]], "BEB_cross_section_Å²": {"12 eV": 0.0621, "15 eV": 0.782, "20 eV": 2.74, "30 eV": 5.69, "50 eV": 8.39, "70 eV": 9.14, "100 eV": 9.1, "200 eV": 7.46, "500 eV": 4.49, "1000 eV": 2.74}, "its_peak": {"eV": 82, "Å²": 9.22}, "BEB_rate_coefficient_for_Maxwellian_electrons_m³_per_s": {"kT = 2 eV": 1.1e-16, "kT = 3 eV": 1.2e-15, "kT = 5 eV": 9.3e-15, "kT = 10 eV": 5.6e-14}, "agreement": "Its first level, at 11.37 eV, is 2% above ωB97M-V's vertical ionisation energy. Its peak is 8% above that on Hartree–Fock's levels, and its rate at kT = 3 eV is 6% above theirs."}, "in_ωB97M-V": {"dipole_moment_D": 2.97, "mean_polarisability_Å³": 6.52}, "atoms_in_ωB97X-D3(BJ)_Å": "Si 0.000 0.000 0.000; O 1.207 0.805 -0.411; Cl -1.653 -0.307 -1.086; O -0.235 -0.788 1.390; H 0.489 -0.729 2.023", "run_times": ["ωB97X-D3(BJ) relaxations of a neutral species, with its vibrations, and its single points in four functionals and with spin–orbit coupling, and its ions at that structure, its Hartree–Fock orbitals and its dipole in small fields, in PySCF (5 atoms): 322 s on 4 vCPUs (AMD EPYC).", "ωB97X-D3(BJ) single points of a neutral and its cation, with the neutral's Hartree–Fock orbitals and G0W0 levels, in PySCF (5 atoms): 28 s on 4 vCPUs (Intel Xeon)."]}